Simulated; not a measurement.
{"formula": "Cs2SnAs2", "space_group": "Ibam", "property": "Seebeck coefficient against doping and temperature", "of": {"carriers": "electrons"}, "method": {"name": "Boltzmann equation at a constant relaxation time, on r²SCAN's bands with spin–orbit coupling and without rVV10", "program": "The DFT code and BoltzTraP2 26.3.1", "known_error": "In our only tests with gaps over 1 eV in r²SCAN, on three oxides and TiCoSb, whose gaps reach 2.2 eV, it fell short of all 14 measured coefficients, typically by a third."}, "notes": ["BoltzTraP2 interpolated the bands from 369 k-points that symmetry leaves distinct, and misses further points near the edges by about 4 meV.", "Each mass is that of one parabolic band with as many electrons and the same conductivity or Seebeck coefficient.", "The values without an axis are for grains of all orientations side by side.", "While one sign of carrier conducts, the coefficient depends on how the relaxation time changes with energy, and not on its length. The second set of values has scattering in proportion to the density of states, which in doped crystals missed measurements by more, nearly always falling short, and sometimes had the wrong sign.", "The highest power factor is sought among the dopings of 10¹⁷ to 10²¹ per cm³ that give the coefficient the carriers' own sign, and leave the Fermi level within 0.5 eV of the gap.", "Doping only moves the Fermi level in the static crystal's bands, which is crude at 10²¹ per cm³. Phonon drag and polarons are left out, and whether the crystal can be so doped or so heated isn't calculated.", "The remaining notes are on the crystal's structure and ground state.", "The gap in r²SCAN+rVV10 is typically 20 to 30% too narrow, by our tests."], "caution": "Some of these results are doubtful; see the notes after them.", "values": {"net_doping_per_cm3": [1e+18, 1e+19, 1e+20, 1e+21], "seebeck_coefficient_microvolt_per_K": {"300 K": [-670, -472, -277, -101], "600 K": [-738, -540, -342, -145], "900 K": [-756, -566, -367, -166]}, "seebeck_coefficient_with_scattering_by_density_of_states_microvolt_per_K": {"300 K": [-617, -420, -233, -110], "600 K": [-734, -536, -341, -163], "900 K": [-750, -577, -379, -183]}, "seebeck_coefficient_by_axis_microvolt_per_K": {"a": {"300 K": [-650, -452, -259, -90], "600 K": [-724, -526, -328, -135], "900 K": [-736, -557, -359, -161]}, "b": {"300 K": [-626, -428, -232, -49], "600 K": [-690, -492, -294, -104], "900 K": [-695, -530, -333, -141]}, "c": {"300 K": [-678, -480, -285, -106], "600 K": [-743, -545, -347, -148], "900 K": [-762, -569, -370, -167]}}, "conductivity_over_relaxation_time_1e18_per_ohm_m_s": {"300 K": [0.026, 0.26, 2.5, 23], "600 K": [0.023, 0.23, 2.3, 22], "900 K": [0.022, 0.22, 2.1, 21]}, "conductivity_over_relaxation_time_by_axis_1e18_per_ohm_m_s": {"a": {"300 K": [0.0076, 0.076, 0.73, 5.7], "600 K": [0.006, 0.06, 0.59, 5.2], "900 K": [0.0054, 0.053, 0.53, 4.9]}, "b": {"300 K": [0.008, 0.079, 0.75, 4.2], "600 K": [0.0049, 0.048, 0.47, 3.4], "900 K": [0.0038, 0.037, 0.36, 3.0]}, "c": {"300 K": [0.061, 0.61, 6.1, 58], "600 K": [0.058, 0.58, 5.8, 56], "900 K": [0.056, 0.56, 5.6, 54]}}, "undoped_seebeck_coefficient_microvolt_per_K": {"900 K": -279}, "undoped_seebeck_coefficient_with_scattering_by_density_of_states_microvolt_per_K": {"900 K": 204}, "undoped_seebeck_coefficient_by_axis_microvolt_per_K": {"a": {"900 K": 164}, "b": {"900 K": 381}, "c": {"900 K": -477}}, "undoped_conductivity_over_relaxation_time_1e18_per_ohm_m_s": {"900 K": 0.0029}, "undoped_conductivity_over_relaxation_time_by_axis_1e18_per_ohm_m_s": {"a": {"900 K": 0.0011}, "b": {"900 K": 0.0012}, "c": {"900 K": 0.0064}}, "undoped_carriers_of_each_sign_per_cm3": {"900 K": 8.4e+16}, "fermi_level_above_the_conduction_band_bottom_eV": {"300 K": [-0.14, -0.08, -0.01, 0.08], "600 K": [-0.33, -0.21, -0.09, 0.06], "900 K": [-0.53, -0.35, -0.17, 0.04]}, "conductivity_mass_in_electron_masses": {"300 K": [1.1, 1.1, 1.1, 1.2], "600 K": [1.2, 1.2, 1.2, 1.3], "900 K": [1.3, 1.3, 1.3, 1.4]}, "seebeck_mass_in_electron_masses": {"300 K": [3.9, 3.9, 3.9, 3.7], "600 K": [3.3, 3.3, 3.3, 2.9], "900 K": [2.7, 2.7, 2.7, 2.4]}, "highest_power_factor_over_relaxation_time_1e10_W_per_m_K2_s": {"300 K": 27, "600 K": 47, "900 K": 57}, "doping_at_that_power_factor_per_cm3": {"300 K": 5e+20, "600 K": 7e+20, "900 K": 8e+20}, "seebeck_coefficient_at_that_power_factor_microvolt_per_K": {"300 K": -156, "600 K": -178, "900 K": -186}, "gap_of_these_bands_eV": 1.35}, "structure": {"cell": {"a": 7.707, "b": 14.698, "c": 6.932}, "sites": [["Cs", "8j", 0.1598, 0.3531, 0], ["Sn", "4a", 0, 0, 0.25], ["As", "8j", 0.1758, 0.099, 0]], "relaxed_in": "r²SCAN+rVV10", "starting_structure": "a measured one from the Crystallography Open Database"}, "ground_state": {"method": "r²SCAN+rVV10", "program": "dft", "energy_above_hull_meV_per_atom": 0, "magnetic_order": "none"}, "notes_on_the_results": {"notes": ["The bands have a gap of 1.35 eV, against a gap of 1.35 eV without spin–orbit coupling.", "Within 0.3 eV of their bottom, the conduction bands have minima at a point near k = (0.25, 0.02, 0.4) (4 valleys) and at Γ (one valley, 0.04 eV higher). Here k is in the reciprocal axes of the conventional cell. Valleys with a barrier of under 15 meV between them count as one.", "At 900 K and light doping, the undoped crystal's own electrons and holes shrink the second set's values, which then hang on the gap.", "The undoped values hang on the gap, and the coefficient above all on the assumption that electrons and holes have the same relaxation time. At 900 K the two sets disagree even in its sign, so the bands alone don't settle it. At 900 K they hold only for a perfect crystal, since a real one's defects can outnumber so few carriers. At 300 and 600 K the gap is too wide for the sums to give them."]}, "run_times": {"this_property": ["r²SCAN single point, 2 runs (10 atoms): 11 s (32 k-points) and 23 s (96 k-points) on 4 vCPUs (AMD EPYC).", "r²SCAN single point with band energies, 4 runs (10 atoms, 32 k-points): from 14 s (bands at 22 k-points) to 18 s (bands at 31 k-points) on 4 vCPUs (AMD EPYC), summing to 65 s.", "r²SCAN+SOC single point with band energies, 4 runs (10 atoms, 32 k-points): from 21 s (bands at 22 k-points) to 91 s (bands at 217 k-points) on 16 vCPUs (AMD EPYC), summing to 3.2 min.", "BoltzTraP2, band interpolation and Boltzmann transport (10 atoms, 9 bands, 369 irreducible k-points): 7 s on 4 vCPUs (Intel Xeon).", "BoltzTraP2, band interpolation and search for valleys (10 atoms, 9 bands, 369 irreducible k-points): 6 s on 4 vCPUs (Intel Xeon).", "Together these used 59 vCPU-minutes."]}}